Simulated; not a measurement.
{"formula": "SrRh2Ga9", "space_group": "P6/mmm", "property": "relaxed structure and formation energy", "method": {"name": "r²SCAN", "program": "dft", "known_error": "On alloys and other crystals with few anions or none in our tests, it missed measured formation enthalpies by 0.05 eV per atom and volumes by 1.5% on average. Its competing phases and elements may have used any of our builds. Put on one zero, their energies agreed within 0.13 meV per atom in nine of ten, but about one magnetic run in fifty ended in another state."}, "notes": ["A learned potential took the relaxation's first steps, and DFT finished it. No distortion of lower symmetry was looked for, except any that an order of spins or orbitals brings, so the crystal may be unstable against one.", "The hull is built from a list of measured and predicted phases of these elements, in the same method. Most of those were relaxed by a learned potential and then loosely by DFT, which in a few left the potential's cell as it was.", "In our tests the cohesive energies of 22 transition metals missed by 0.4 eV per atom on average, and a compound carries its elements' errors in proportion.", "The states at the Fermi level are averaged over about 0.1 eV.", "A label such as Ga1 counts that element's sites, in the structure's order.", "The formation energy is relative to fcc Sr (ferromagnetic in r²SCAN, unlike the real metal; the moments lower that metal by about 8 meV per Sr atom), fcc Rh and α-Ga.", "Our list of phases has no other structure of this formula, so none was compared."], "structure": {"cell": {"a": 8.088, "c": 3.912}, "sites": [["Sr", "1a", 0, 0, 0], ["Rh", "2c", "1/3", "2/3", 0], ["Ga", "3f", 0.5, 0, 0], ["Ga", "6m", 0.2039, 0.4078, 0.5]], "relaxed_in": "r²SCAN", "before_relaxation": {"source": "a calculated one from the Alexandria database", "space_group": "P6/mmm", "cell": {"a": 8.199, "c": 3.926}, "sites": [["Sr", "1a", 0, 0, 0], ["Rh", "2c", "1/3", "2/3", 0], ["Ga", "3f", 0.5, 0, 0], ["Ga", "6m", 0.2027, 0.4054, 0.5]]}}, "values": {"formation_energy_eV_per_atom": -0.456, "energy_above_hull_meV_per_atom": 37, "cohesive_energy_eV_per_atom": 3.64, "band_gap_eV": 0.0, "states_at_fermi_level_per_eV_per_atom": 0.14, "unenhanced_sommerfeld_coefficient_mJ_per_K2_per_mol_of_atoms": 0.33, "density_g_per_cm3": 6.9, "volume_Å3_per_atom": 18.47, "magnetic_order": "none", "dimensions_of_bonding": 3, "is_polar": false, "nearest_neighbours_Å": {"Rh–Ga": 2.33, "Sr–Ga": 3.46}, "neighbours": {"Sr": "12 Ga at 3.46 Å and 2 Sr at 3.91 Å", "Rh": "9 Ga (3 at 2.33 and 6 at 2.67 Å) [tricapped trigonal prism]", "Ga1": "2 Rh at 2.33 Å (180° apart) and 8 Ga at 2.89 Å", "Ga2": "2 Rh at 2.67 Å, 8 Ga (2 at 2.86, 4 at 2.89 and 2 at 3.14 Å) and 2 Sr at 3.46 Å"}, "shortest_distances_of_other_pairs_Å": {"Rh–Rh": 3.91}, "lowest_mixture_of_other_formulas": [{"formula": "SrGa4", "space_group": "I4/mmm", "share_of_atoms": 0.417, "formation_energy_eV_per_atom": -0.479, "structure_is_from": "the Materials Project"}, {"formula": "RhGa3", "space_group": "Cmcm", "share_of_atoms": 0.333, "formation_energy_eV_per_atom": -0.449}, {"formula": "RhGa2", "space_group": "Pnma", "share_of_atoms": 0.25, "formation_energy_eV_per_atom": -0.578, "structure_is_from": "OQMD"}], "energy_above_that_mixture_meV_per_atom": 37}, "notes_on_the_results": {"notes": ["No moments survive from a start with parallel spins."]}, "run_times": {"relaxation_and_ground_state": ["The learned potential PET-MAD, first guess at the structure, which DFT may not use (12 atoms): 11 s on 4 vCPUs (AMD EPYC).", "r²SCAN single point, 4 runs (12 atoms): from 11 s (225 k-points, light settings) to 17 s (225 k-points, spin-polarised, light settings) on 4 vCPUs (AMD EPYC), summing to 57 s.", "r²SCAN relaxation (12 atoms, 250 k-points, 5 steps): 10 s on 16 vCPUs (AMD EPYC).", "r²SCAN single point with band energies (12 atoms, 250 k-points, bands at 108 k-points): 13 s on 16 vCPUs (AMD EPYC).", "Together these used 11 vCPU-minutes."]}}